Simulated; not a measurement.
{"material": "amorphous As₂₄Te₇₆", "family": "infrared chalcogenide glasses", "design": {"base": "Te", "second": "As", "second_percent": 24, "third": null, "third_percent": 0, "fourth": null, "fourth_percent": 0}, "nominal_atomic_percent": {"As": 24.0, "Te": 76.0}, "method": "One cell of this glass. A learned potential (a NEP) made a melt of about 100 atoms at 1400 K. The DFT code then cooled it on r²SCAN+rVV10's own forces, from 1200 to 300 K at 14 K/ps under 0.3 GPa, at Γ, with large-core PAW datasets, a cutoff of 300 eV, a smearing of 0.15 eV, steps of 12 fs and a loose convergence of the electrons. It then relaxed the atoms and the volume at 0 K, with its usual datasets. One cell's values scatter about the glass's. The load was chosen to bring six trial glasses near their measured densities when a learned potential cooled them. So fast a quench leaves more disorder than a real glass has, and the composition may really crystallise or unmix. The DFT code calculated the cells in r²SCAN+rVV10 at Γ, without spin. A cell counts as relaxed if no force is over 0.15 eV/Å. A learned potential proposes how the ions follow a strain or a field, and directions in which it slides are pinned. That can leave one cell's modulus a fifth too high. The moduli are Voigt's averages, an upper bound. Neighbours are counted within 0.4 Å of the sum of their covalent radii but not across four-membered rings, and their means are over the atoms. The mean bond length averages each kind of bond's median. The formation energy is from the elements' crystals, in the same build and at the same cutoff but on their own k-meshes, with no correction. The electrons' responses are plain r²SCAN's. ε∞ and the Born charges are by perturbation theory, on a shifted 2×2×2 mesh. The spectrum is the DFT code's, of independent electrons on a 2×2×2 mesh, with the empty bands raised by HSE06's shift. Tauc's line is fitted where α is 100,000 to 400,000 per cm. The index is at 1550 nm, from that spectrum alone. The index leaves out the defects' absorption, below the Tauc gap or under 0.25 eV in r²SCAN. From that cut up to the foot of the range of Tauc's fit, or to 0.2 eV above the cut if that is higher, ε₂ is capped by a curve of Tauc's form, (1 − cut/E)², which is scaled to meet the spectrum there, so that ε₂ falls to zero with no step. That shape is a choice. The cut, and the share of ε₂ that the cap keeps, are the whole glass's. A nearly gapless cell's index can be a fifth from the others'. In plain r²SCAN this cell's gap is 0.71 eV at Γ, but 0.56 eV on the spectrum's mesh, so a gap at Γ overstates its band gap.", "check_against_measurements": "None of these values has been checked against measurements.", "atoms_in_the_cell": {"As": 24, "Te": 76}, "density_g_per_cm3": 5.402, "youngs_modulus_gpa": null, "mean_coordination": 2.32, "mean_bond_length_angstrom": 2.711, "formation_energy_ev_per_atom": 0.118, "static_dielectric_constant": 24.77, "refractive_index": 4.263, "tauc_gap_ev": 0.741, "bulk_modulus_gpa": null, "shear_modulus_gpa": null, "electronic_dielectric_constant": 16.003, "hse06_gap_between_levels_at_gamma_ev": 1.045, "failures": [], "structure_relaxed_by_dft": {"cubic_cell_side_angstrom": 15.231, "positions_angstrom": {"As": [[1.718, 8.961, 4.591], [4.492, 1.252, 0.178], [14.674, 13.659, 8.642], [3.705, 5.017, 12.444], [3.456, 8.08, 1.07], [9.771, 10.713, 8.925], [11.291, 4.866, 6.2], [9.768, 10.816, 11.438], [9.731, 8.635, 4.651], [4.394, 14.059, 0.63], [8.365, 3.694, 4.827], [1.746, 11.354, 3.98], [2.12, 11.098, 10.204], [5.538, 5.727, 3.688], [6.601, 12.128, 11.178], [0.629, 4.416, 12.417], [3.291, 13.142, 9.289], [6.259, 3.314, 3.648], [4.25, 5.223, 7.117], [6.14, 11.254, 8.879], [8.701, 1.541, 0.619], [7.993, 2.394, 12.074], [8.21, 12.582, 8.394], [0.793, 2.07, 6.98]], "Te": [[12.232, 5.236, 8.62], [14.286, 2.82, 9.488], [5.555, 4.944, 10.59], [6.542, 10.537, 1.421], [6.383, 14.459, 2.387], [3.0, 7.52, 12.362], [0.986, 5.915, 9.045], [10.15, 0.489, 6.646], [5.778, 2.197, 10.528], [12.223, 13.655, 1.234], [9.239, 1.257, 4.175], [2.222, 10.669, 14.756], [2.19, 0.219, 5.421], [7.844, 3.841, 1.591], [5.983, 7.959, 0.297], [12.894, 0.439, 9.21], [5.238, 4.896, 14.636], [13.446, 8.871, 7.779], [7.23, 8.875, 9.227], [12.533, 6.76, 4.793], [6.897, 8.379, 12.021], [4.749, 0.839, 6.355], [8.693, 7.163, 2.648], [0.01, 3.881, 5.225], [9.703, 3.509, 10.436], [10.191, 13.958, 14.468], [14.137, 4.402, 1.278], [7.348, 9.517, 5.557], [9.682, 6.081, 11.58], [1.24, 12.973, 13.552], [9.188, 0.05, 11.484], [5.061, 10.428, 12.408], [3.068, 5.433, 1.079], [3.11, 11.613, 6.283], [11.47, 12.805, 11.521], [12.506, 10.088, 14.081], [11.246, 5.973, 2.496], [10.124, 3.061, 14.212], [3.196, 7.388, 8.206], [15.122, 11.85, 11.417], [4.83, 14.049, 11.236], [10.889, 10.425, 3.112], [6.772, 0.46, 14.317], [11.649, 8.972, 11.721], [7.787, 0.863, 8.005], [8.52, 10.988, 14.826], [0.443, 6.822, 13.481], [5.412, 13.711, 4.88], [13.934, 0.28, 0.0], [3.196, 5.049, 4.74], [2.992, 1.304, 13.248], [8.535, 5.601, 14.035], [0.208, 8.181, 2.533], [10.946, 7.757, 8.407], [4.134, 8.861, 3.517], [12.853, 2.06, 1.912], [0.074, 10.629, 1.336], [7.557, 3.599, 7.326], [14.156, 14.277, 6.083], [1.557, 15.105, 9.442], [11.196, 11.205, 5.905], [2.935, 3.071, 8.18], [11.748, 12.566, 8.713], [14.464, 11.881, 4.705], [10.404, 9.026, 0.422], [12.742, 5.714, 14.465], [13.273, 4.038, 12.126], [0.872, 10.913, 7.862], [2.033, 14.109, 1.762], [1.85, 1.374, 2.885], [14.699, 7.945, 10.103], [11.592, 0.691, 13.038], [1.005, 2.727, 14.592], [6.709, 6.561, 5.93], [12.702, 2.82, 5.305], [8.594, 12.295, 5.781]]}}, "notes_on_the_results": {"why_null": "Values of youngs_modulus_gpa, bulk_modulus_gpa and shear_modulus_gpa that aren't known to be sound are left out."}, "run_times": ["melt and quench on a learned NEP in LAMMPS, and an anneal on PET-MAD-S 1.6, of which only 4 hot melts are used here, 6 runs (100 atoms): 1,026 to 1,107 s each on 4 vCPUs (AMD EPYC).", "r²SCAN+rVV10 dynamics in the DFT code, for one of a quench's four stages, 16 runs (100 atoms): 150 to 212 s each on one H200.", "r²SCAN+rVV10 relaxation, 4 runs (100 atoms): 163 to 483 s each on 8 vCPUs (AMD EPYC).", "r²SCAN optical spectrum and HSE06 levels in the DFT code, 4 runs (100 atoms): 212 to 269 s each on 16 vCPUs (AMD EPYC, Intel Xeon).", "r²SCAN+rVV10 elastic constants in the DFT code, with the ions' moves proposed by the learned potential PET-MAD-S 1.6, 4 runs (100 atoms): 321 to 893 s each on 16 vCPUs (AMD EPYC, Intel Xeon).", "r²SCAN response to a field in the DFT code, 4 runs (100 atoms): 413 to 1,176 s each on 16 vCPUs (AMD EPYC, Intel Xeon).", "r²SCAN+rVV10 force constants in the DFT code, along moves proposed by the learned potential PET-MAD-S 1.6, 4 runs (100 atoms): 145 to 242 s each on 16 vCPUs (Intel Xeon)."]}